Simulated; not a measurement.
{"formula": "MgCo6Ga5", "space_group": "Immm", "property": "electric field gradients and quadrupole couplings", "method": {"name": "r²SCAN", "program": "dft", "known_error": "In our tests on 74 crystals, none a known magnet or with a U, 83 quadrupole couplings lay typically 10% from the measured ones, but small ones can be far off, and in four salts with nearly degenerate d orbitals Fe's Mössbauer splittings were mostly 1.6 to 3 times too large."}, "notes": ["The gradients are for atoms at rest. Vzz is the tensor's principal value of largest size. A coupling is the size of eQVzz/h, for the isotope's tabulated quadrupole moment Q (Stone, IAEA, INDC(NDS)-0833, 2021). A site's number counts its element's sites in the structure's order.", "The gradients are those of the magnetic state, whose order, uneven filling of the orbitals or slight distortion can give a site a gradient or an asymmetry that the structure's symmetry forbids. Where it makes a site's atoms differ, the largest is given. An NQR line leaves out the hyperfine field of that order, which would split it.", "The remaining notes are on the crystal's structure and ground state.", "r²SCAN puts the magnetic metals Cr, Fe and Co too low in energy beside many of their compounds, so one that has been made can seem unstable, most of all where that element is among its competing phases.", "r²SCAN can give a metal moments that are too large, or that the real one lacks, and can choose the wrong order."], "caution": "Some of these results are doubtful; see the notes after them.", "structure": {"cell": {"a": 4.099, "b": 5.686, "c": 12.287}, "sites": [["Mg", "2a", 0, 0, 0], ["Co", "4h", 0, 0.2358, 0.5], ["Co", "8l", 0, 0.2571, 0.1715], ["Ga", "2d", 0.5, 0, 0.5], ["Ga", "4i", 0, 0, 0.3317], ["Ga", "4j", 0.5, 0, 0.1598]], "relaxed_in": "r²SCAN", "starting_structure": "a calculated one from the Alexandria database"}, "values": {"sites": {"Mg": {"Vzz_1e21_V_per_m2": -0.08, "asymmetry": 0.16, "isotope": "25Mg", "quadrupole_coupling_size_MHz": 0.391, "highest_NQR_line_MHz": 0.117}, "Co1": {"Vzz_1e21_V_per_m2": 2.09, "asymmetry": 0.34, "isotope": "59Co", "quadrupole_coupling_size_MHz": 21.2, "highest_NQR_line_MHz": 4.49}, "Co2": {"Vzz_1e21_V_per_m2": 1.52, "asymmetry": 0.74, "isotope": "59Co", "quadrupole_coupling_size_MHz": 15.5, "highest_NQR_line_MHz": 3.12}, "Ga1": {"Vzz_1e21_V_per_m2": 3.14, "asymmetry": 0.87, "Vzz_axis": "at 80° to its shortest bond (to Co)", "isotope": "69Ga", "quadrupole_coupling_size_MHz": 13.0, "highest_NQR_line_MHz": 7.26}, "Ga2": {"Vzz_1e21_V_per_m2": -1.06, "asymmetry": 0.06, "Vzz_axis": "at 52° to its shortest bond (to Co)", "isotope": "69Ga", "quadrupole_coupling_size_MHz": 4.36, "highest_NQR_line_MHz": 2.18}, "Ga3": {"Vzz_1e21_V_per_m2": 2.14, "asymmetry": 0.75, "Vzz_axis": "along b", "isotope": "69Ga", "quadrupole_coupling_size_MHz": 8.83, "highest_NQR_line_MHz": 4.81}}}, "ground_state": {"method": "r²SCAN", "program": "dft", "energy_above_hull_meV_per_atom": 21, "magnetic_order": "antiferromagnetic"}, "notes_on_the_results": {"notes": ["By Löwdin's projections, Ga1's p orbital along the axis of Vzz holds 0.80 electrons, and the two across it 0.93 each on average; Ga2's p orbital along the axis of Vzz holds 0.85 electrons, and the two across it 0.82 each on average; Ga3's p orbital along the axis of Vzz holds 0.80 electrons, and the two across it 0.93 each on average. These counts move charge from anions to cations, so they compare only between sites with like neighbours, and to about 0.03 electron. In our tests an imbalance of under 0.2 electron followed the gradient poorly.", "At Mg, Co1 and Co2, a coarser mesh of k-points may change the gradient by up to a quarter, or by 0.04 × 10²¹ V/m² where it is small.", "Where the asymmetry is near 1, Vzz's sign and axis say little.", "The remaining notes are on the crystal's structure and ground state.", "In its magnetic order, a distortion strains the crystal by up to 2.0%, which is averaged out in the structure that is given."]}, "run_times": {"this_property": ["r²SCAN single point with electric field gradients, 2 runs (24 atoms, spin-polarised): 80 s (288 k-points) and 2.8 min (672 k-points) on 16 vCPUs (AMD EPYC).", "r²SCAN single point (24 atoms, 288 k-points, spin-polarised): 1.9 min on 16 vCPUs (AMD EPYC).", "Together these used 98 vCPU-minutes."]}}